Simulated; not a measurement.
{"formula": "La4Mn6O19", "space_group": "I23", "property": "orbital make-up of the electronic states", "method": {"name": "r²SCAN+U (U = 1.7 eV on Mn), with Löwdin's projections of the states", "program": "our DFT code", "known_error": "In our tests on eleven compounds of Cr to Ni, VASP's U, which acts on other orbitals than our DFT code's, gave the d states 1 to 9 points more of the valence edge, in one made the lowest empty state another band's, and moved the d states' centre up by up to 0.4 eV and the anion's p down by up to 0.6 in the five where those were compared, while another choice of orbitals often changes a share by 10 to 60% of itself."}, "notes": ["Our DFT code projects the states on free atoms' orbitals, made orthogonal by Löwdin's method, and our own script averages over energy, so counts and shares are approximate.", "A shell's centre is the mean energy of the middle 80% of its filled states, over all its element's atoms, and its marks are the means around their 10% and 90% points. Its count includes its share of the bonds, so a formally empty shell has one too.", "What a shell has below the lowest energy that is counted, as in the 2s bands of N, O and F, is left out, so its count can be short.", "Energies are from the Fermi level, and states are counted down to −12 eV. A shell may have gaps between its marks, so its centre is a mean and needn't be a level. Weight in a distant band can pull a mark far out, and the centre too.", "The U lowers the filled states of the shell that it acts on and raises the empty ones, so these figures depend on its size.", "Densities of states are of both spins, and are converged to about 5%, except beside narrow peaks and in dips. Those at the Fermi level are averaged over about 0.1 eV, so beside a steep edge they take in its tail.", "The rest of the states lies in shells that aren't named, such as most elements' outer s, or in no orbital, as between the atoms. Most metals' empty p shells aren't projected on, so their neighbours' counts and shares take in part of that weight.", "The d shell of La is wide enough to take in part of the neighbours' states, so its weight in the filled states and at the Fermi level can be too high.", "The f shell of La is empty in the free atom, so its count is mixed in from other states, and its weight in the filled states and at the Fermi level depends much on the projection.", "The remaining notes are on the crystal's structure and ground state.", "r²SCAN+U can choose the wrong magnetic order, or give one to a crystal that really has none."], "caution": "The crystal's structure or ground state is in some doubt; see the notes after the results.", "values": {"filled_shells": {"La 5d": {"electrons_per_atom": 1.1, "centre_eV": -2.57, "lower_mark_eV": -5.0, "upper_mark_eV": -0.8}, "La 4f": {"electrons_per_atom": 0.2, "centre_eV": -1.67, "lower_mark_eV": -4.3, "upper_mark_eV": -0.5}, "Mn 3d": {"electrons_per_atom": 4.8, "centre_eV": -3.82, "lower_mark_eV": -5.7, "upper_mark_eV": -1.1}, "O 2p": {"electrons_per_atom": 4.8, "centre_eV": -2.44, "lower_mark_eV": -5.0, "upper_mark_eV": -0.6}}, "states_at_the_fermi_level_per_eV_per_atom": 0.54, "mean_states_per_eV_per_atom_in_ranges_from_the_fermi_level": {"−1.5 to 0 eV": 0.91, "−0.3 to 0 eV": 0.48, "0 to 0.3 eV": 0.23, "0 to 1.5 eV": 0.046}, "shares_at_the_fermi_level_percent": {"O 2p": 84, "Mn 3d": 12, "La 5d": 1, "La 4f": 1, "the rest": 2}, "states_at_the_fermi_level_per_eV_per_atom_of_its_element": {"La 5d": 0.044, "La 4f": 0.028, "Mn 3d": 0.31, "O 2p": 0.69}}, "structure": {"cell": {"a": 8.781}, "sites": [["La", "8c", 0.1642, 0.1642, 0.1642], ["Mn", "12e", 0.3411, 0.5, 0], ["O", "2a", 0, 0, 0], ["O", "12d", 0.3555, 0, 0], ["O", "24f", 0.0357, 0.3322, 0.7125]], "relaxed_in": "r²SCAN+U (U = 1.7 eV on Mn)", "starting_structure": "a guess, made by putting other elements into another crystal's structure, and relaxing or resizing it with learned potentials"}, "ground_state": {"method": "r²SCAN+U", "program": "our DFT code", "energy_above_hull_meV_per_atom": 0, "magnetic_order": "ferromagnetic"}, "notes_on_the_results": {"notes": ["Within 1.5 eV of the Fermi level the density of states, per eV and atom and averaged over about 0.1 eV, is highest (1.17) at −0.80 eV. It stays above half of that from −2.78 to −0.33 eV, which reaches beyond those 1.5 eV. Within 1.5 eV of the Fermi level it is lowest (0.000) at +1.20 eV.", "The remaining notes are on the crystal's structure and ground state.", "The electrons with a U may settle in several states, and this is the lowest that a search found in this cell.", "The ground state's Fermi level lies about 0.1 eV below a gap of about 2.1 eV, with 2 holes between them for every 29 atoms.", "The crystal comes out as a metal with its U, which suits insulators: a U favours moments, and an order of charges or orbitals that would open a gap can be missed."]}, "run_times": {"this_property": ["Our DFT code, r²SCAN+U single point with density of states (29 atoms, 6×6×6 k-mesh, 11×11×11 k-mesh for the density of states, spin-polarised): 6.0 min on 16 vCPUs (Intel Xeon)."]}}